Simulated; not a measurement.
{"film": "amorphous In–Ga–Zn oxide (In:Ga:Zn = 5:1:6)", "defect": "an added O₂ molecule", "series": "O₂ molecules in amorphous In–Ga–Zn oxide (In:Ga:Zn = 5:1:6), from site to site", "method": "Plane-wave PAW DFT in our DFT code, at the one k-point (¼, ¼, ¼) and at the film's own fixed lattice. r²SCAN found the structures, with the middle of a smooth cutoff at 330 eV in the searches and then at 540 eV. HSE06, DD-PBE0 and HISS are single points at those structures, at 510 eV. DD-PBE0 has 1/ε∞ = 0.256 of exact exchange, by the film's calculated ε∞, and HISS is a double range-separated hybrid. An even number of electrons was relaxed without spin, and then tested for a lower magnetic state in r²SCAN, but not in the hybrids. \"HSE06, relaxed\" is no single point, but has each structure converged again in HSE06. At each charge DFT relaxed starting structures about the site. Where a first round of those gave a form of the wanted sort, with an even number of electrons, a learned potential proposed more. The lowest form of that sort was taken, which needn't be the lowest in the cell. Where hops were searched, it then settled, step by step, into any lower minimum that it reaches with its charge kept, either over less than 0.2 eV or, if that minimum is no hop away, by a way no higher than its lowest hop. The film wasn't annealed about it. The two added O stay bonded: as a molecule at 0, a superoxide at −1 and a peroxide at −2. Unlike other even forms, the molecule was relaxed with spin, as a triplet, and has to keep at least 1.4 of its spin of 2 on its own atoms. Two separate added O may lie lower, and so may the charge −4, as two oxide ions. The first starts lay within about 3.5 Å of the chosen O, and were followed wherever they relaxed to. No dispersion correction was added, which would lower a molecule's energy in the film. Its turning and rattling are treated as harmonic vibrations, which is crude in a wide void. A hop moves the defect by over 1.5 Å, or changes which anions are bonded to each other. It keeps its charge all the way, and in r²SCAN has a barrier back of at least 0.15 eV. Ways on which the charge leaves for a band weren't aimed at, and don't count. A hop may only cross the void that it's in, and leaving that can take several times as much, so the lowest doesn't show how mobile it is. It starts beside its cell's widest void, so the barriers to leaving that are probably higher than those between narrower places. Only the triplet's moves to other voids were aimed at, and at most sites only to those in which the molecule has at least 1.6 of its spin. That shuts out narrow voids, and any where it shares its spin with the film's O. A way counts if it keeps 1.4 at every minimum, though it may have less at a saddle. Splitting, or bonding to the film's O as a singlet, may be easier. A hop's barrier is r²SCAN's highest saddle over the start, with no zero-point energy or correction for images. Where it has several, those within 0.1 eV of that one were tested too, and some lower ones, as where its prefactor is large. Its rate adds the waiting time over any of them that lengthens the wait by a quarter or more in some method. An untested one may still be the slowest. A rate is along that one way, and counts no time in any minimum but the start. A hop's end may fall further. A single hop may be undone, so these aren't the activation energies of diffusion. Climbing-image nudged elastic bands (NEBs) ran towards the likeliest neighbouring minima. A saddle was sought at each hump, and any that converged was relaxed down both sides, until saddles, or NEBs with no hump, joined the two ends, or a few rounds had run. The lowest hops found are given, with each sort of end in turn. Rates are from harmonic transition-state theory with quantum modes and no thermal expansion, times Skodje and Truhlar's tunnelling factor for a parabolic barrier. A prefactor is one saddle's rate divided by exp(−barrier/kT), so it includes the zero-point energy, which the barrier leaves out. Every method's rate has r²SCAN's prefactor, in which any other mode within 15 cm⁻¹ of zero counts as 15. The modes are the whole cell's, at the lower cutoff. Structures and charges are r²SCAN's. A way that was still unjoined after a few rounds of NEBs was dropped, unless those put it under every joined hop, in which case more were run. In, Ga and Zn count as bonded to O, F or N within 2.65, 2.35 and 2.5 Å, and to Cl within 0.35 more. Two anions are bonded within 2.1 Å, or 2.3 with Cl. A metal's count of O leaves out an added O₂. Its bond to O is broken or made if it passes that length by 0.15 Å on both sides.", "film's_making": "The film is modelled by 7 cubic, periodic and stoichiometric cells of 162 atoms, with no surface and no hydrogen of their own. A learned potential cooled each from a melt, at 10 K/ps from 1,900 to 700 K, at no pressure. 1 more of this film's cells was dropped for beginning to crystallise. r²SCAN relaxed the cells to zero pressure, though a cube keeps a shear stress of about 1 GPa, and aged them: it put a vacancy (neutral, and +2) or a proton at each O, or a hydride beside each metal atom, relaxed, undid that and relaxed again, and kept any form that was over 0.04 eV lower with no O–O or metal–metal bond. A wider search can still find lower ones. A sputtered or ALD film isn't made so, and its structure may differ.", "known_errors": "At 14 sites of seven such defects in two compositions, r²SCAN's search was repeated with about twice the starts and paths. Two, of F and Cl in an O's place, found lower starts and hadn't ended. Of the others' 14 lowest barriers, eight stayed within 0.05 eV, and six fell, by 3 to 23%, so a lower hop is often missed. Converged again in cells four times as large, in r²SCAN at the lower cutoff, 13 barriers moved by 0.06 eV (root mean square; 4% of their mean), and one of them by about 20%. Another, which moves 26 atoms, didn't converge there. At the same structures, 94 r²SCAN barriers, none of them O₂'s, differed in VASP by 0.05 eV (root mean square; 4% of their mean), and the oxide ion's by 9%. Against the RPA at the same structures, 131 barriers of F, Cl, N₂ and the oxide ion differed by 8% in r²SCAN, 4% in HSE06, 5% in DD-PBE0 and 14% in HISS (root mean squares, over their mean of 1.3 eV). These defects' prefactors weren't tested, and nor was the harmonic approximation.", "lab_check": "We know of no measured barrier or rate that is surely this defect's, so these values are unchecked.", "cell": {"atoms": "In30 Ga6 Zn36 O90", "side_Å": 12.78, "film's_density_g/cm³": 6.14}, "site": "cell 5, site 151, an O that was chosen beside its cell's widest void", "charges": [{"charge": "0", "start": {"it_is": "a triplet O₂ molecule", "bonds": ["O–O at 1.214 Å"], "its_anions": [{"atom": "O", "its_metals_(and_how_many_O_each_has)": "none", "Bader_charge_e": -0.06, "spin": 0.91}, {"atom": "O", "its_metals_(and_how_many_O_each_has)": "none", "Bader_charge_e": -0.1, "spin": 0.88}]}, "other_charges'_lowest_forms,_with_electrons_at_the_conduction_edge": {"−1": {"away_Å": 1.2, "over_this_start,_with_that_move_but_no_barrier_eV": {"r²SCAN": -0.41, "HSE06": -0.68, "DD-PBE0": -1.02, "HISS": -1.22, "HSE06, relaxed": -0.7}}, "−2": {"away_Å": 1.3, "over_this_start,_with_that_move_but_no_barrier_eV": {"r²SCAN": -0.01, "HSE06": -0.4, "DD-PBE0": -1.06, "HISS": -1.32, "HSE06, relaxed": -0.47}}}, "search": "12 relaxations at neighbouring places, 1 NEBs and 1 saddles, some of which may be the same", "hops": [{"hop": "O₂ moves to another place", "its_move_Å": 3.29, "saddles_on_the_way": 1, "film's_change": {"furthest_move": "O by 3.58 Å", "move_over_0.5_Å": "4 O and 1 Zn", "bonds_made": "1 In–O and 1 Zn–O"}, "saddle": {"its_unstable_mode_moves_most": "O", "bonds": ["O–O at 1.264 Å"], "its_anions": [{"atom": "O", "its_metals_(and_how_many_O_each_has)": "Zn at 2.44 Å (4 O), In at 2.57 Å (5 O)", "Bader_charge_e": -0.19, "spin": 0.76}, {"atom": "O", "its_metals_(and_how_many_O_each_has)": "Zn at 2.14 Å (4 O), In at 2.54 Å (5 O)", "Bader_charge_e": -0.23, "spin": 0.7}], "moving_O's_metals": "Zn at 2.14 Å (4 O), In at 2.54 Å (5 O)", "atoms_within_3.5_Å_of_the_moving_O_xyz": "O 0.00 0.00 0.00; O 0.11 1.19 0.40; Zn -1.26 -0.37 -1.69; O -0.26 -1.15 2.02; O 0.40 0.55 -2.25; In -1.89 0.21 1.69; O 2.33 0.87 0.68; Zn 1.93 1.24 -1.21; O -2.46 -0.95 -0.09; In 1.83 -0.90 1.85; O -2.07 2.17 0.57", "imaginary_wavenumber_cm⁻¹": 139}, "end": {"it_is": "a triplet O₂ molecule", "bonds": ["O–O at 1.234 Å"], "its_anions": [{"atom": "O", "its_metals_(and_how_many_O_each_has)": "Zn at 2.24 Å (4 O), Zn at 2.38 Å (4 O)", "Bader_charge_e": -0.14, "spin": 0.77}, {"atom": "O", "its_metals_(and_how_many_O_each_has)": "In at 2.38 Å (5 O), Zn at 2.38 Å (4 O)", "Bader_charge_e": -0.17, "spin": 0.79}]}, "end_over_the_start_eV": {"r²SCAN": 1.99, "HSE06": 2.15, "DD-PBE0": 2.15, "HISS": 2.18, "HSE06, relaxed": 2.12}, "barrier_eV": {"r²SCAN": 2.5, "HSE06": 2.72, "DD-PBE0": 2.73, "HISS": 2.88, "HSE06, relaxed": 2.68}, "barrier's_range_across_methods": {"eV": 0.38, "percent_of_their_mean": 14}, "zero-point_change_eV": 0.02, "rates": {"100 °C": {"prefactor_THz": 0.44, "log10_of_the_rate_per_second": {"r²SCAN": -22.1, "HSE06": -25.1, "DD-PBE0": -25.3, "HISS": -27.3, "HSE06, relaxed": -24.6}, "range_in_decades": 5.2}, "250 °C": {"prefactor_THz": 0.44, "log10_of_the_rate_per_second": {"r²SCAN": -12.4, "HSE06": -14.6, "DD-PBE0": -14.7, "HISS": -16.1, "HSE06, relaxed": -14.2}, "range_in_decades": 3.7}, "400 °C": {"prefactor_THz": 0.44, "log10_of_the_rate_per_second": {"r²SCAN": -7.0, "HSE06": -8.7, "DD-PBE0": -8.8, "HISS": -9.9, "HSE06, relaxed": -8.5}, "range_in_decades": 2.9}}}], "notes": ["In r²SCAN, HSE06, DD-PBE0, HISS and relaxed HSE06, another charge's lowest form lies under the top of every hop that was found, so it may sooner change its charge in a film that has free electrons. Doing so in place may take more."]}], "note_on_the_runs": "A run of rough relaxations has up to four, with the time of all and the steps of the longest.", "run_times": ["rough r²SCAN relaxations of a search, in our DFT code, 3 runs (164 atoms): 994 to 1,397 s each on 8 vCPUs (AMD EPYC, AMD EPYC 9755, Intel Xeon).", "rough r²SCAN bands, with their saddles and descents, in our DFT code (164 atoms): 2,746 s on 8 vCPUs (AMD EPYC 9755).", "r²SCAN saddle search and single point, in our DFT code (164 atoms): 717 s on 16 vCPUs (Intel Xeon).", "single points in HSE06, DD-PBE0, HISS, with the search for lower states, in our DFT code, 2 runs (164 atoms): 213 to 292 s each on one H100.", "HSE06 saddle search and single point, in our DFT code (164 atoms): 154 s on one H100.", "r²SCAN relaxation and single point, in our DFT code (164 atoms): 516 s on 16 vCPUs (Intel Xeon).", "HSE06 relaxation and single point, in our DFT code (164 atoms): 90 s on one H100.", "the whole cell's rough r²SCAN force constants, by finite differences, in our DFT code, 2 runs (164 atoms): 331 to 360 s each on one H100."]}